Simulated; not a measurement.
{"formula": "La6Ga5Al", "space_group": "Immm", "property": "optical response and colour of a metal", "method": {"name": "r²SCAN", "program": "dft", "known_error": "In our tests on 21 metals, its reflectance near 633 nm missed the measured one by 4 percentage points in the median, but by 19 to 28 in copper, TiN and AuAl₂, and in an earlier test by 38 in VN."}, "notes": ["The spectrum is that of independent particles, without local fields or spin–orbit coupling. The free electrons' damping isn't calculated, but taken as 0.1 eV. The transitions between bands are smeared by 0.1 eV, and their lifetimes, which would smooth peaks and dips, are left out.", "A reflectance is a flat surface's at normal incidence, and the colour is that of its mirror reflection in daylight. They and ε are means over polarisations. The film is free-standing and has that mean ε, and the sunlight is AM1.5G. The sphere is far smaller than the wavelength, and a value for a range is a mean over photon energy. The dip is the lowest clear local minimum from 390 to 750 nm, and its place is only rough.", "r²SCAN misplaces the f levels of La, so the transitions from or to them are unreliable.", "The lowest plasmon is taken as the first energy at which ε₁ rises through zero with an ε₂ under 2, or under 5 if that zero is sharp. The strongest peak of energy loss can lie far higher. Over 8 eV ε₁ often grazes zero, so the plasmon can be many eV wide, and another zero could have counted. Its energy hasn't been tested against measurement."], "values": {"unscreened_plasma_energy_of_free_electrons_eV": 3.42, "least_unscreened_plasma_energy_over_polarisations_eV": 3.27, "polarisation_of_plasmon_and_onset": "none, as they are those of the mean ε", "lowest_plasmon_eV": 12.44, "interband_onset_eV": null, "reflectance_percent": {"450 nm": 63, "550 nm": 64, "633 nm": 58, "650 nm": 59}, "permittivity_at_633_nm": {"ε1": -2.6, "ε2": 22}, "dip_in_reflectance": {"wavelength_nm": 620, "reflectance_percent": 57}, "interband_ε2": {"0.5 eV": 4.7, "0.75 eV": 25, "1 eV": 45, "1.25 eV": 54, "1.5 eV": 44, "2 eV": 23, "3 eV": 11, "5 eV": 6.6}, "plasmonic_quality_−ε1/ε2_at_633_nm": 0.12, "colour_CIELAB": {"L*": 83, "a*": -5, "b*": -1, "C*": 5}, "sunlight_absorbed_by_an_opaque_piece_percent": 37, "daylight_through_a_10_nm_film_percent": 17, "width_of_hyperbolic_range_eV": 0.0, "absorption_of_a_small_sphere_in_water_um2_per_um3": {"400 to 700 nm": 15, "700 to 1350 nm": 3.2}, "mean_interband_ε2_from_800_to_2500_nm": 38}, "structure": {"cell": {"a": 5.351, "b": 7.544, "c": 16.059}, "sites": [["La", "4g", 0, 0.246, 0], ["La", "8l", 0, 0.2519, 0.3319], ["Ga", "2b", 0, 0.5, 0.5], ["Ga", "4i", 0, 0, 0.1673], ["Ga", "4j", 0.5, 0, 0.3365], ["Al", "2c", 0.5, 0.5, 0]], "relaxed_in": "r²SCAN", "starting_structure": "a calculated one from the Alexandria database"}, "ground_state": {"method": "r²SCAN", "program": "dft", "energy_above_hull_meV_per_atom": 74, "magnetic_order": "none"}, "notes_on_the_results": {"notes": ["The free electrons' plasma energy is 3.42 eV (3.5 along a, 3.5 along b and 3.3 along c). The mean ε₁ first rises through zero at 0.50 eV, but with an ε₂ of 14 that is too damped to count as a plasmon. The lowest zero that is sharp, or has little loss, is the plasmon at 12.44 eV.", "Up to 8 eV, the mean ε₂ of the transitions between bands has local peaks of 56 at 1.2 eV and 6.8 at 5.1 eV. It is already over 1 at 0.3 eV, the lowest energy that is looked at, so no onset is given. A clear window, in which it stays under 1 just above the plasmon, is looked for only where the plasmon lies under 5 eV.", "Between 0.5 and 5 eV, a small sphere of it in water absorbs with its most prominent peak at 4.40 eV, where its cross-section for each volume is 105 μm² per μm³ and ε is −2.9 + 4.4i. The sphere's plasmon needs ε₁ near −3.5 and a small ε₂."]}, "run_times": {"this_property": ["r²SCAN single point with independent-particle optics (12 atoms, 192 k-points, 96-point k-mesh for the optics, 229 bands, k·p interpolation between the k-points): 4.4 min on 4 vCPUs (AMD EPYC)."]}}